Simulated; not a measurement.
{"formula": "Sr2NbN3", "space_group": "C2/c", "property": "point defect", "of": {"defect": "Nb vacancy"}, "method": {"name": "HSE06 supercell at one k-point, with the atoms held where r²SCAN left them after a search in PBEsol, and corrected for its size", "program": "VASP 6.6.1, with our DFT code for the band gap and the permittivities, and pydefect 0.10.1 for the correction"}, "notes": ["Charges from +3 to −5 were calculated, in a supercell of 72 atoms whose images lie 10.6 Å apart. There, at one mean-value k-point, away from Γ, VASP relaxed 67 defect structures with PBEsol, and then, with r²SCAN, the best at each charge that the defect held. A relaxation stops, often at its first step in the second functional, once it is predicted to gain under 4 meV more in the first or 8 meV in the second, and that gain is counted. One that runs out of steps may have up to 50 meV left. The size correction (after Kumagai and Oba) uses a static permittivity of 13.2 to 16.3 by axis.", "The remaining notes are on the crystal's structure and ground state.", "The gap in r²SCAN is typically 20 to 30% too narrow, by our tests."], "caution": "Some of these results are doubtful; see the notes after them.", "structure": {"cell": {"a": 6.022, "b": 11.237, "c": 12.567, "beta": 92.53}, "sites": [["Sr", "8f", 0.2301, 0.1157, 0.4227], ["Sr", "8f", 0.2414, 0.2017, 0.8578], ["Nb", "8f", 0.2333, 0.4987, 0.3368], ["N", "4e", 0, 0.5874, 0.25], ["N", "4e", 0, 0.998, 0.25], ["N", "8f", 0.1669, 0.338, 0.3749], ["N", "8f", 0.2097, 0.0929, 0.0406]], "relaxed_in": "r²SCAN", "starting_structure": "a calculated one from the Materials Project"}, "values": {"stable_charges": null, "transition_levels": null}, "ground_state": {"method": "r²SCAN", "program": "our DFT code", "energy_above_hull_meV_per_atom": 0, "magnetic_order": "none"}, "notes_on_the_results": {"notes": ["VASP then ran HSE06 on nine of the defect's structures and on the perfect cell, with the atoms held. Those are the states that were stable in r²SCAN or might become so, and the hybrid hasn't tested any other charge. The valence-band top is the perfect cell's highest level, moved by r²SCAN's step from its k-point to the true top, and the gap of 3.4 eV is HSE06's by our DFT code.", "Its levels in HSE06 aren't settled, since not every run finished soundly.", "Counting from the valence-band top, the study from r²SCAN's energies, in the same gap, has (+3/+1) at 0.96 eV; (+1/0) at 1.66 eV; (0/−1) at 2.40 eV; (−1/−2) at 2.55 eV; (−2/−5) at 2.91 eV. Not all of that study's levels are settled.", "These further numbers aren't settled. By HSE06's own states, at +3, +2, +1, 0, −1, −2, −4 and −5, (+3/+1) lies 1.10 eV above the valence-band top, (+1/0) lies 1.65 eV below the conduction-band bottom, (0/−1) lies 0.93 eV below the conduction-band bottom, (−1/−2) lies 0.72 eV below the conduction-band bottom and (−2/−5) lies 0.39 eV below the conduction-band bottom.", "The remaining notes are on the crystal's structure and ground state.", "Learned potentials relaxed some other structures of this formula and put them higher, and DFT didn't calculate them, so one may still be lower."], "on_the_method": {"known_error": "This sort of defect wasn't checked systematically, but donors' levels deeper than 0.1 eV were 0.3 eV from measured ones on average, and anion vacancies' 0.5 eV."}}, "run_times": {"this_property": ["Our DFT code, r²SCAN single point (24 atoms, 24 k-points): 12 s on 4 vCPUs (AMD EPYC).", "Our DFT code, HSE06 single point with band energies (24 atoms, 24 k-points, bands at 6 k-points): 3.8 min on 16 vCPUs (AMD EPYC).", "Our DFT code, r²SCAN single point with band energies (24 atoms, 50 k-points, bands at 4 k-points): 10 s on 16 vCPUs (AMD EPYC).", "Our DFT code, r²SCAN DFPT Γ-point phonons, permittivity and Born charges with their ground state (24 atoms, 40 k-points, further k-points of its own for the field's response): 2.0 min on 16 vCPUs (AMD EPYC).", "pydefect, finite-size charge corrections, 86 runs: 2 to 4 s each on 4 vCPUs, summing to 3.6 min.", "Its runs, timed or not, include those on the perfect crystal, and the semilocal search for the defect's structures."]}}